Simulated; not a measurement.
{"formula": "AgMg2GeTe4", "space_group": "I-42m", "property": "optical response and colour of a metal", "method": {"name": "r²SCAN+rVV10", "program": "dft", "known_error": "In our tests on 21 metals, its reflectance near 633 nm missed the measured one by 4 percentage points in the median, but by 19 to 28 in copper, TiN and AuAl₂, and in an earlier test by 38 in VN."}, "notes": ["The spectrum is that of independent particles, without local fields or spin–orbit coupling. The free electrons' damping isn't calculated, but taken as 0.1 eV. The transitions between bands are smeared by 0.1 eV, and their lifetimes, which would smooth peaks and dips, are left out.", "A reflectance is a flat surface's at normal incidence, and the colour is that of its mirror reflection in daylight. They and ε are means over polarisations. The film is free-standing and has that mean ε, and the sunlight is AM1.5G. The sphere is far smaller than the wavelength, and a value for a range is a mean over photon energy. The dip is the lowest clear local minimum from 390 to 750 nm, and its place is only rough.", "The lowest plasmon is taken as the first energy at which ε₁ rises through zero with an ε₂ under 2, or under 5 if that zero is sharp. The strongest peak of energy loss can lie far higher."], "structure": {"cell": {"a": 6.487, "c": 12.469}, "sites": [["Ag", "2a", 0, 0, 0], ["Mg", "4d", 0, 0.5, 0.25], ["Ge", "2b", 0, 0, 0.5], ["Te", "8i", 0.2482, 0.2482, 0.3765]], "relaxed_in": "r²SCAN+rVV10", "starting_structure": "a calculated one from the Alexandria database"}, "values": {"unscreened_plasma_energy_of_free_electrons_eV": 1.68, "least_unscreened_plasma_energy_over_polarisations_eV": 1.18, "polarisation_of_plasmon_and_onset": "across c", "lowest_plasmon_eV": 0.6, "interband_onset_eV": 1.09, "width_of_clear_window_above_plasmon_eV": 0.49, "reflectance_percent": {"450 nm": 22, "550 nm": 23, "633 nm": 27, "650 nm": 26}, "permittivity_at_633_nm": {"ε1": 8.1, "ε2": 4.6}, "dip_in_reflectance": {"wavelength_nm": 520, "reflectance_percent": 21}, "interband_ε2": {"0.5 eV": 0.0, "0.75 eV": 0.0, "1 eV": 0.18, "1.25 eV": 4.4, "1.5 eV": 4.8, "2 eV": 5.1, "3 eV": 2.9, "5 eV": 10}, "colour_CIELAB": {"L*": 56, "a*": 6, "b*": 0, "C*": 6}, "sunlight_absorbed_by_an_opaque_piece_percent": 74, "daylight_through_a_10_nm_film_percent": 64, "width_of_hyperbolic_range_eV": 0.1, "absorption_of_a_small_sphere_in_water_um2_per_um3": {"400 to 700 nm": 6.4, "700 to 1350 nm": 3.6}, "mean_interband_ε2_from_800_to_2500_nm": 1.9}, "ground_state": {"method": "r²SCAN+rVV10", "program": "dft", "energy_above_hull_meV_per_atom": 96, "magnetic_order": "none"}, "notes_on_the_results": {"notes": ["The free electrons' plasma energy is 1.68 eV (1.9 across c and 1.2 along c). The plasmon is given for light polarised across c, where the crystal conducts best. With the transitions between bands, the lowest plasmon lies at 0.60 eV, where that polarisation's ε₁ rises through zero and ε₂, with the free electrons' part, is 1.6. By axis, the lowest plasmons are: 0.60 eV across c and none under 8 eV (a zero at 0.39 eV is too damped) along c.", "Up to 8 eV, the mean ε₂ of the transitions between bands has local peaks of 5.8 at 1.4 eV, 5.0 at 2.1 eV, 8.5 at 3.4 eV and 13 at 5.3 eV. For light polarised across c, the ε₂ of the transitions between bands first reaches 1 at 1.09 eV. It stays under 1 from the plasmon up to 1.09 eV, which is a clear window of 0.49 eV.", "At 633 nm, depending on the polarisation, it reflects 26% across c and 29% along c, a contrast of 3 points.", "Between 0.5 and 5 eV, a small sphere of it in water absorbs with its most prominent peak at 0.52 eV, where its cross-section for each volume is 16 μm² per μm³ and ε is −3.3 + 2.4i for the polarisation that absorbs most. By 5 eV that cross-section has risen further, to 27. The sphere's plasmon needs ε₁ near −3.5 and a small ε₂.", "From 0.44 eV to 0.54 eV the crystal is hyperbolic: ε₁ is negative for one polarisation and positive for another, and in both larger in size than ε₂. The loss matters least at 0.47 eV, where ε is −6.1 + 3.2i across c and 2.6 + 1.3i along c. Its lower end is set by the positive ε₁, and just beyond it ε is 1.5 + 1.7i along c. Its upper end is set by the negative ε₁, and just beyond it ε is −2.0 + 2.0i across c."]}, "run_times": {"this_property": ["r²SCAN+rVV10 single point with independent-particle optics (8 atoms, 245 k-points, 130 bands, k·p interpolation between the k-points): 68 s on 4 vCPUs (AMD EPYC)."]}}